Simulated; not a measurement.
{"subject": "Diffusion of one Mo adatom on Ta(110) under 1.5% of biaxial compression", "series": ["Adatoms on Ta(110) under 1.5% of biaxial compression, in which the adatom changes", "Mo adatoms on Ta(110), under strain, in which the biaxial strain changes"], "substrate": "The cell has Ta₆₄ and one adatom, in 11.24 × 11.24 Å at 109°, and is 22.5 Å high. It was cut from the bcc crystal (a = 3.294 Å in r²SCAN+rVV10), with close-packed rows along x, and its lowest 32 atoms are held. The clean slab was relaxed in each semilocal method, also from one random shake, which found nothing lower by over 0.02 eV. No other reconstruction was tried, whatever the real face does.", "method": {"r²SCAN+rVV10": "Plane-wave PAW in the DFT code, with a cutoff of 450 eV (the middle of a smooth one), 3 × 3 k-points centred on Γ, Gaussian smearing of 0.15 eV extrapolated to zero, and a dipole correction. Spin is collinear, with a free moment. Each site and saddle is converged to 0.03 eV/Å on DFT's own forces, and each saddle's DFT curvature along its path is negative or nearly zero, unless a doubt says otherwise. Forces had an SCF tolerance of 1e-6 eV an atom, which is looser than the default. Each energy had the default, and the program's search for lower electronic states.", "PBEsol": "Converged in the same way at its own lattice constant (-0.4%), with a cutoff of 420 eV. Its points began at r²SCAN+rVV10's, and it had no search of its own for other sites or paths.", "RPBE": "Converged in the same way at its own lattice constant (+1.4%), with a cutoff of 420 eV. Its points began at r²SCAN+rVV10's, and it had no search of its own for other sites or paths.", "search": "The learned potential PET-MAD-S v1.6.0 and then PET-OMat-S v1.0.0, corrected to this case's 11 r²SCAN+rVV10 points, proposed the structures. From 6 unlike places it found 1 site and traced 2 paths between sites, and 1 exchange with one surface atom, of which DFT followed the lowest if it came within about 0.6 eV of the hops. Every energy here is DFT's, but which sites a saddle joins, and the stability of each point in other directions, rest on that corrected potential. An exchange that DFT didn't follow can still end far below the adatom's lowest site.", "left_out": "The energies have no zero-point or thermal part, and no spin–orbit coupling. The cell is neutral, and the surface has no defects but those named."}, "known_errors": ["No measurement on a strained, capped, alloyed or partly covered metal was compared. Against 87 measured barriers on flat faces, mostly of metals, r²SCAN+rVV10's median error is 26% (0.08 eV), more often too high than too low, which misses our mark of 20%. Between cases that share an adatom or a substrate and differ by over 0.1 eV, it has the right order in 169 of 186 pairs, with a mean error of 47% of the mean difference. The measurements have errors too, and those of different laboratories sometimes differ severalfold. On the 67 that all three have, the median errors are 25% in r²SCAN+rVV10, 26% in PBEsol and 19% in RPBE.", "Against 26 measured adsorption energies of metal atoms, nearly all on metals, r²SCAN+rVV10's median error is 26% (0.53 eV; always guessing the measured median gives 15%), and it binds too strongly in 21. That misses our mark of 10%.", "A harder search from other starts, begun on another potential, was made for 24 random cases of this sort. It changed none of 31 barriers by over 0.03 eV, and 2 more had a value in only one of the searches. Rearranged structures are only met by chance, and it met one over 0.1 eV below the usual search's lowest in 1 of those cases. In one its lowest site was 1.6 eV (20%) higher.", "In 15 random cases on flat metals, two more layers with a finer k-mesh and more vacuum changed barriers by a mean of 0.01 eV (2% of their mean size) and at most 0.03 eV, and adsorption energies by a mean of 0.04 eV (1% or less of their mean size) and at most 0.14 eV. In 1 case the larger cell gave no barrier. In one more the two cells' lowest sites were unlike structures, 2.8 eV apart.", "In 11 random cases on flat metals, a wider cell changed barriers by a mean of 0.01 eV (3% of their mean size) and at most 0.07 eV, and adsorption energies by a mean of 0.04 eV (1% of their mean size) and at most 0.11 eV. In one more the two cells' lowest sites were unlike structures, 1.1 eV apart."], "meanings": "An adsorption energy is from the clean slab and the free atom, and is negative where the atom binds. A barrier for hopping is the highest saddle on the lowest route that was found from the adatom's lowest site to a copy of it, less that site's energy. A structure counts as rearranged, and not as a site, if an atom of the slab has left its place, or if the adatom lies over 2 Å below where it would touch the slab from above (by covalent radii).", "energies_eV": {"barrier for hopping, in the easiest direction": {"r²SCAN+rVV10": 0.573, "PBEsol": 0.576, "RPBE": 0.567}, "adsorption energy": {"r²SCAN+rVV10": -4.88, "PBEsol": -5.832, "RPBE": -4.712}}, "agreement_between_methods": ["The barrier for hopping spans 0.009 eV among these 3 methods, or 2% of their mean size.", "The adsorption energy spans 1.120 eV among these 3 methods, or 22% of their mean size.", "They agree on the sign of each energy that more than one of them gives."], "rates_per_second": {"about": "At 25, 100, 250 and 400 °C, for crossing one copy of that saddle from the site that its barrier counts from, by transition-state theory with no tunnelling or recrossing. Every method takes r²SCAN+rVV10's prefactors, which treat the adatom alone, on a held slab, as a quantum harmonic oscillator. The prefactors haven't been checked against measurements, and an error of 0.1 eV in a barrier changes a rate 49-fold at 25 °C and 5.6-fold at 400 °C.", "hopping, in the easiest direction": {"prefactor": "2.9e12, 2.9e12, 2.9e12, 2.9e12 (from vibrations of 2.4, 3.9 and 6.5 THz at the site, and 3.6 and 5.9 THz across the saddle)", "r²SCAN+rVV10": "6.0e2, 5.3e4, 8.7e6, 1.5e8", "PBEsol": "5.4e2, 4.8e4, 8.2e6, 1.4e8", "RPBE": "7.6e2, 6.4e4, 1.0e7, 1.6e8", "fastest_over_slowest": "1.4, 1.3, 1.2, 1.2"}}, "routes_in_r²SCAN+rVV10": {"barrier for hopping, in the easiest direction": "Routes of this height span the whole plane. On the corrected potential one of them has 1 move, of 2.8 Å, and advances by (-2.8, 0.0) Å."}, "sites_and_saddles_in_r²SCAN+rVV10": {"lowest site": {"place": "a long bridge (the lattice's own site)", "nearest_neighbours_A": "2 Ta at 2.47, 2 Ta at 2.78", "height_over_the_clean_slab's_outermost_atom_A": 1.7, "most_displaced_atom_of_the_slab": "Ta, by 0.13 Å", "adatom's_Bader_charge_e": -0.51, "adatom's_Hirshfeld_moment_muB": 0.0, "change_in_the_work_function_eV": -0.38, "atoms_around_the_adatom_A": "Mo 0.00 0.00 0.00; Ta -0.98 -1.39 -1.79; Ta 0.98 1.39 -1.79; Ta 1.87 -1.32 -1.57; Ta -1.87 1.32 -1.57; Ta 0.00 0.00 -4.06"}, "saddle of the hop": {"energy_over_the_lowest_site_eV": 0.573, "place": "a short bridge", "nearest_neighbours_A": "2 Ta at 2.42", "height_over_the_clean_slab's_outermost_atom_A": 1.82, "most_displaced_atom_of_the_slab": "Ta, by 0.16 Å", "adatom's_Bader_charge_e": -0.4, "adatom's_Hirshfeld_moment_muB": 0.74, "cell's_moment_muB": 0.33, "change_in_the_work_function_eV": -0.4, "adatom's_rough_share_of_the_motion_along_the_path": 0.89, "atoms_around_the_adatom_A": "Mo 0.00 0.00 0.00; Ta 0.51 -1.40 -1.90; Ta -0.51 1.42 -1.90; Ta -2.26 -1.23 -1.72; Ta 2.26 1.25 -1.73; Ta 3.35 -1.34 -1.79; Ta -3.35 1.35 -1.79"}}, "clean_surface": {"work_function_eV": {"r²SCAN+rVV10": 5.06, "PBEsol": 4.91, "RPBE": 4.71}, "top_layer's_d_band_centre_from_the_Fermi_level_eV": {"r²SCAN+rVV10": {"Ta": 1.24}}}, "free_atom": {"moment_muB": {"r²SCAN+rVV10": 6.0, "PBEsol": 6.0, "RPBE": 6.0}}, "run_times": ["r²SCAN+rVV10 relaxation of a bulk metal in the DFT code (1 atoms): 12 s on 8 vCPUs (AMD EPYC).", "r²SCAN+rVV10 relaxation of a clean slab (64 atoms): 818 s on 16 vCPUs (AMD EPYC).", "search for sites and paths on the learned potential PET-MAD-S v1.6.0 (65 atoms): 89 s on 8 vCPUs (AMD EPYC).", "r²SCAN+rVV10 single points that steer the search in the DFT code, 2 runs (65 atoms): 792 to 808 s each on 16 vCPUs (Intel Xeon).", "search for sites and paths on the learned potential PET-OMat-S v1.0.0, corrected to the DFT points so far, 2 runs (65 atoms): 116 to 126 s each on 8 vCPUs (AMD EPYC, Intel Xeon).", "r²SCAN+rVV10 points that settle a minimum, and its search for lower states, in the DFT code (65 atoms): 3,242 s on 16 vCPUs (Intel Xeon).", "r²SCAN+rVV10 points that settle a saddle, and its search for lower states, in the DFT code (65 atoms): 2,145 s on 16 vCPUs (AMD EPYC).", "r²SCAN+rVV10 single point of a clean slab, with the search for lower states, in the DFT code (64 atoms): 825 s on 16 vCPUs (AMD EPYC).", "r²SCAN+rVV10 states of a free atom in the DFT code (1 atoms): 25 s on 8 vCPUs (AMD EPYC).", "r²SCAN+rVV10 single points for the adatom's vibrations in the DFT code, 2 runs (65 atoms): 930 to 2,648 s each on 16 vCPUs (AMD EPYC 9755, Intel Xeon).", "PBEsol relaxation of a bulk metal in the DFT code (1 atoms): 8 s on 8 vCPUs (AMD EPYC).", "PBEsol relaxation of a clean slab, 2 runs (64 atoms): 75 to 944 s each on 16 vCPUs (AMD EPYC, AMD EPYC 9755).", "PBEsol single point of a clean slab, with the search for lower states, in the DFT code (64 atoms): 721 s on 16 vCPUs (Intel Xeon).", "PBEsol states of a free atom in the DFT code (1 atoms): 10 s on 8 vCPUs (AMD EPYC).", "PBEsol points that settle a minimum, and its search for lower states, in the DFT code (65 atoms): 585 s on 16 vCPUs (AMD EPYC).", "PBEsol points that settle a saddle, and its search for lower states, in the DFT code (65 atoms): 1,764 s on 16 vCPUs (AMD EPYC 9755).", "RPBE relaxation of a bulk metal in the DFT code (1 atoms): 9 s on 8 vCPUs (AMD EPYC).", "RPBE relaxation of a clean slab, 2 runs (64 atoms): 109 to 583 s each on 16 vCPUs (AMD EPYC, Intel Xeon).", "RPBE single point of a clean slab, with the search for lower states, in the DFT code (64 atoms): 486 s on 16 vCPUs (AMD EPYC).", "RPBE states of a free atom in the DFT code (1 atoms): 9 s on 8 vCPUs (AMD EPYC).", "RPBE points that settle a minimum, and its search for lower states, in the DFT code (65 atoms): 875 s on 16 vCPUs (Intel Xeon).", "RPBE points that settle a saddle, and its search for lower states, in the DFT code (65 atoms): 1,416 s on 16 vCPUs (Intel Xeon)."]}